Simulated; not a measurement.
{"formula": "Zr2Cu4GaAl", "space_group": "P-3m1", "property": "electric field gradients and quadrupole couplings", "method": {"name": "r²SCAN", "program": "dft", "known_error": "In our tests on 74 crystals, 83 quadrupole couplings of various elements lay typically 10% from the measured ones, and within 25% four times in five, though small ones can be far off."}, "notes": ["The gradients are for atoms at rest. Vzz is the tensor's principal value of largest size. A coupling is the size of eQVzz/h, for the isotope's tabulated quadrupole moment Q (Stone, IAEA, INDC(NDS)-0833, 2021). A site's number counts its element's sites in the structure's order."], "caution": "Some of these results are doubtful; see the notes after them.", "structure": {"cell": {"a": 4.187, "c": 8.002}, "sites": [["Zr", "2d", "1/3", "2/3", 0.2483], ["Cu", "2d", "1/3", "2/3", 0.587], ["Cu", "2d", "1/3", "2/3", 0.9082], ["Ga", "1a", 0, 0, 0], ["Al", "1b", 0, 0, 0.5]], "relaxed_in": "r²SCAN", "starting_structure": "a calculated one from the Open Quantum Materials Database"}, "values": {"sites": {"Zr": {"Vzz_1e21_V_per_m2": -1.92, "asymmetry": 0.0, "isotope": "91Zr", "quadrupole_coupling_size_MHz": 8.16, "highest_NQR_line_MHz": 2.45}, "Cu1": {"Vzz_1e21_V_per_m2": 0.08, "asymmetry": 0.0, "Vzz_axis": "along c (along its bonds to Cu and Zr)", "isotope": "63Cu", "quadrupole_coupling_size_MHz": 0.444, "highest_NQR_line_MHz": 0.222}, "Cu2": {"Vzz_1e21_V_per_m2": -0.35, "asymmetry": 0.0, "Vzz_axis": "along c (along its bonds to Cu and Zr)", "isotope": "63Cu", "quadrupole_coupling_size_MHz": 1.84, "highest_NQR_line_MHz": 0.921}, "Ga": {"Vzz_1e21_V_per_m2": 6.54, "asymmetry": 0.0, "isotope": "69Ga", "quadrupole_coupling_size_MHz": 27.0, "highest_NQR_line_MHz": 13.5}, "Al": {"Vzz_1e21_V_per_m2": 2.66, "asymmetry": 0.0, "isotope": "27Al", "quadrupole_coupling_size_MHz": 9.44, "highest_NQR_line_MHz": 2.83}}}, "ground_state": {"method": "r²SCAN", "program": "dft", "energy_above_hull_meV_per_atom": 28, "magnetic_order": "none"}, "notes_on_the_results": {"notes": ["At Cu1, a coarser mesh of k-points changes the gradient by 10%.", "By Löwdin's projections, Cu1's d orbitals hold 9.66 electrons, and dxy + dx²−y² − (dxz + dyz)/2 − dz² is +0.02, with z along the axis of Vzz; Cu2's d orbitals hold 9.66 electrons, and dxy + dx²−y² − (dxz + dyz)/2 − dz² is +0.02, with z along the axis of Vzz. These counts move charge from anions to cations, so they compare only between sites with like neighbours, and to about 0.03 electron. A positive imbalance makes Vzz more positive, but uneven p orbitals, which aren't counted, often outweigh it.", "At Zr, Ga and Al, a coarser mesh of k-points may change the gradient by up to a quarter, or by 0.04 × 10²¹ V/m² where it is small."]}, "run_times": {"this_property": ["r²SCAN single point with electric field gradients, 2 runs (8 atoms): 12 s (1,800 k-points) and 21 s (4,000 k-points) on 16 vCPUs (AMD EPYC).", "r²SCAN single point (8 atoms, 882 k-points): 31 s on 4 vCPUs (AMD EPYC).", "Together these used 11 vCPU-minutes."]}}